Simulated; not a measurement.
{"formula": "BaMgCuGa", "space_group": "R3m", "property": "relaxed structure and formation energy", "method": {"name": "r²SCAN", "program": "dft", "known_error": "On alloys and other crystals with few anions or none in our tests, it missed measured formation enthalpies by 0.05 eV per atom and volumes by 1.5% on average. Its competing phases and elements may have used any of our builds. Put on one zero, their energies agreed within 0.13 meV per atom in nine of ten, but about one magnetic run in fifty ended in another state."}, "notes": ["A learned potential took the relaxation's first steps, and DFT finished it. No distortion of lower symmetry was looked for, except any that an order of spins or orbitals brings, so the crystal may be unstable against one.", "The hull is built from a list of measured and predicted phases of these elements, in the same method. Most of those were relaxed by a learned potential and then loosely by DFT, which in a few left the potential's cell as it was.", "In our tests the cohesive energies of 22 transition metals missed by 0.4 eV per atom on average, and a compound carries its elements' errors in proportion.", "The states at the Fermi level are averaged over about 0.1 eV.", "The formation energy is relative to bcc Ba, hcp Mg, fcc Cu and α-Ga.", "Our list of phases has no other structure of this formula, so none was compared."], "caution": "Some of these results are doubtful; see the notes after them.", "values": {"formation_energy_eV_per_atom": -0.211, "energy_above_hull_meV_per_atom": 98, "cohesive_energy_eV_per_atom": 2.83, "band_gap_eV": 0.0, "states_at_fermi_level_per_eV_per_atom": 0.46, "unenhanced_sommerfeld_coefficient_mJ_per_K2_per_mol_of_atoms": 1.09, "density_g_per_cm3": 4.61, "volume_Å3_per_atom": 26.54, "magnetic_order": "ferromagnetic", "kind_of_order_is_decided_in_this_method": false, "net_moment_μB_per_formula_unit": 0.17, "dimensions_of_bonding": 3, "is_polar": true, "nearest_neighbours_Å": {"Mg–Cu": 2.63, "Mg–Ga": 2.71, "Ba–Cu": 3.17}, "neighbours": {"Ba": "4 Cu (1 at 3.17 and 3 at 3.80 Å), 4 Ga (1 at 3.47 and 3 at 3.58 Å) and 3 Mg at 3.87 Å", "Mg": "3 Cu at 2.63 Å, 3 Ga at 2.71 Å and 3 Ba at 3.87 Å", "Cu": "3 Mg at 2.63 Å, 3 Ga at 2.73 Å and 4 Ba (1 at 3.17 and 3 at 3.80 Å)", "Ga": "3 Mg at 2.71 Å, 3 Cu at 2.73 Å and 4 Ba (1 at 3.47 and 3 at 3.58 Å)"}, "lowest_mixture_of_other_formulas": [{"formula": "BaMgGa", "space_group": "P4/nmm", "share_of_atoms": 0.35, "formation_energy_eV_per_atom": -0.372, "structure_is_from": "OQMD"}, {"formula": "MgCu2", "space_group": "Fd-3m", "share_of_atoms": 0.3, "formation_energy_eV_per_atom": -0.126, "structure_is_from": "the Materials Project"}, {"formula": "Ba8Ga7", "space_group": "P2_13", "share_of_atoms": 0.25, "formation_energy_eV_per_atom": -0.468, "structure_is_from": "the Materials Project"}, {"formula": "Mg2Cu3Ga", "space_group": "P6_3/mmc", "share_of_atoms": 0.1, "formation_energy_eV_per_atom": -0.238, "structure_is_from": "Alexandria"}], "energy_above_that_mixture_meV_per_atom": 98}, "structure": {"cell": {"a": 4.556, "c": 17.717}, "sites": [["Ba", "3a", 0, 0, 0], ["Mg", "3a", 0, 0, 0.4935], ["Cu", "3a", 0, 0, 0.8213], ["Ga", "3a", 0, 0, 0.1959]], "relaxed_in": "r²SCAN", "before_relaxation": {"source": "a calculated one from the Alexandria database", "space_group": "R3m", "cell": {"a": 4.594, "c": 17.736}, "sites": [["Ba", "3a", 0, 0, 0], ["Mg", "3a", 0, 0, 0.4926], ["Cu", "3a", 0, 0, 0.8183], ["Ga", "3a", 0, 0, 0.1966]]}}, "notes_on_the_results": {"notes": ["The magnetic order is undecided, since no order with opposed spins was tried. DFT often gives a metal weak moments that the real one lacks, so this one's may not be real."]}, "run_times": {"relaxation_and_ground_state": ["The learned potential PET-MAD, first guess at the structure, which DFT may not use (4 atoms): 12 s on 4 vCPUs (AMD EPYC).", "r²SCAN single point, 4 runs (4 atoms): from 7 s (320 k-points, light settings) to 12 s (320 k-points, spin-polarised, light settings) on 4 vCPUs, summing to 38 s.", "r²SCAN relaxation (4 atoms, 320 k-points, spin-polarised, 6 steps): 41 s on 4 vCPUs (Intel Xeon).", "r²SCAN relaxation (4 atoms, 2,646 k-points, spin-polarised, 4 steps): 69 s on 16 vCPUs (Intel Xeon).", "r²SCAN single point with band energies (4 atoms, 2,646 k-points, bands at 278 k-points, spin-polarised): 40 s on 16 vCPUs (Intel Xeon).", "Together these used 35 vCPU-minutes."]}}